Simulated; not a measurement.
{"formula": "CaMn6SiO12", "space_group": "I4_1/acd", "property": "magnetic ordering temperature, exchange couplings and magnons", "method": {"name": "r²SCAN+U (U = 1.7 eV on Mn) fit to collinear orders' energies, with a classical Monte Carlo", "program": "The DFT code and UppASD 6.0.2", "known_error": "On oxides and fluorides with a U it was mostly too low, and came within a quarter of the measured ordering temperature for 7 of 9 in our first test but only 1 of 11 in a second, where it gave 0.1 to 2 times the measured one, and it was far too high for a ferromagnetic iodide."}, "notes": ["The couplings are from the energies of collinear orders, with the relaxed crystal held. 20 runs were made, in cells of up to 80 atoms. The k-meshes have 27 points.", "The Curie–Weiss temperature is much rougher than an ordering temperature, and can have the wrong sign where couplings compete.", "A coupling's neighbours are the number of such pairs that an atom of its first site has, on average.", "With the same couplings, quantum spins S would have mean-field and Curie–Weiss temperatures (S + 1)/S times as large as these classical ones.", "With a U the couplings and magnons may still be too strong. Classical spins order too low, which can hide that in the temperature.", "An element's sites are numbered as they come in the structure.", "The remaining notes are on the crystal's structure and ground state.", "In our tests on oxides, the gap in r²SCAN with a U missed measured ones by 0.5 eV on average, and was about as often too wide as too narrow.", "r²SCAN+U can choose the wrong magnetic order, or give one to a crystal that really has none."], "caution": "Some of these results are doubtful; see the notes after them.", "values": {"curie_temperature_K": 191, "mean_field_temperature_K": 275, "curie_weiss_temperature_K": 273, "model_keeps_the_order": true, "magnon_bandwidth_meV": 61, "spin_wave_stiffness_meV_Å2": 60, "exchange_stiffness_pJ_per_m": 2.7, "mean_spins_with_what_they_induce_μB": {"Mn1": 4.0, "Mn2": 4.0, "Mn3": 4.0}, "chief_couplings": [{"pair": "Mn1–Mn2", "distance_Å": 3.17, "neighbours": 2, "J_meV": 12.1}, {"pair": "Mn1–Mn2", "distance_Å": 3.55, "neighbours": 2, "J_meV": 1.6}, {"pair": "Mn2–Mn3", "distance_Å": 3.25, "neighbours": 2, "J_meV": 12.2}, {"pair": "Mn2–Mn3", "distance_Å": 3.46, "neighbours": 2, "J_meV": 9.1}, {"pair": "Mn1–Mn3", "distance_Å": 3.27, "neighbours": 2, "J_meV": 8.7}, {"pair": "Mn1–Mn3", "distance_Å": 3.44, "neighbours": 2, "J_meV": 10.5}, {"pair": "Mn1–Mn1", "distance_Å": 4.75, "neighbours": 2, "J_meV": -1.2}, {"pair": "Mn1–Mn1", "distance_Å": 4.75, "neighbours": 2, "J_meV": -0.8}, {"pair": "Mn2–Mn2", "distance_Å": 4.75, "neighbours": 2, "J_meV": -0.8}]}, "structure": {"origin_choice": 2, "cell": {"a": 9.495, "c": 18.913}, "sites": [["Ca", "8b", 0, 0.25, 0.125], ["Mn", "16c", 0, 0, 0], ["Mn", "16e", 0.0282, 0, 0.25], ["Mn", "16f", 0.2373, 0.4873, 0.125], ["Si", "8a", 0, 0.25, 0.375], ["O", "32g", 0.0818, 0.1376, 0.9247], ["O", "32g", 0.1161, 0.0958, 0.698], ["O", "32g", 0.1416, 0.0798, 0.0566]], "relaxed_in": "r²SCAN+U (U = 1.7 eV on Mn)", "starting_structure": "a measured one from the Crystallography Open Database"}, "ground_state": {"method": "r²SCAN+U", "program": "dft", "energy_above_hull_meV_per_atom": 0, "magnetic_order": "ferromagnetic"}, "notes_on_the_results": {"notes": ["They are fitted to E = −Σ J e·e over pairs of unit vectors, so a positive J favours parallel spins. There are 16 couplings, out to 5.7 Å, which take in those of longer bonds. Of the couplings, 7 are too small to tell from none, and taken as none. The fit misses the energies by 0.37 meV per spin, where those energies span 54 meV per spin. With only 7 of the couplings it misses by 0.81, so the others may be standing in for something else, and the results are rough.", "All of one atom's couplings add up to: Mn1 +62.0, Mn2 +68.3, Mn3 +81.2 meV.", "In the model this order is stable against every small turn, so no spiral, canting or other order lies lower.", "The magnons are from linear spin-wave theory without anisotropy. Their stiffness is the geometric mean of three principal values that run from 53 to 76 meV Å².", "The remaining notes are on the crystal's structure and ground state.", "The gap depends on the magnetic order: on the k-points of the final runs in r²SCAN+U, an order with opposed spins at +19.2 meV per Mn has a gap about 0.4 eV wider than the given order's."]}, "run_times": {"this_property": ["r²SCAN+U single point, 20 runs (80 atoms, 3×3×3 k-mesh, spin-polarised): 30 s to 2.3 min each on 16 vCPUs (AMD EPYC), summing to 24 min.", "UppASD, classical Heisenberg Monte Carlo temperature scan with the model's ground state and spin waves (24 spins and 120 couplings per cell, supercells of some thousands of spins): 20 s on 16 vCPUs (AMD EPYC).", "Together these used 6.4 vCPU-hours."]}}